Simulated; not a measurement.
{"series": "Sc in conducting nitrides, on a metal's site", "what_changes": "the host", "about": "These values are gathered from the members' own records, and the series may have further members that aren't given here. A pair of members is compared in the methods that have both. The methods disagree on it if two put it in opposite orders, each by more than any stated margin, and it's otherwise too close to tell if one is within that margin. Signs are counted likewise. A percentage is null where the mean size is within the margin. Agreement between methods doesn't show that they're right.", "quantities": [{"quantity": "the solution energy from the guest's element, with the replaced atom going to its own pure element, in eV", "methods_and_checks": ["Calculated in the DFT code at 0 K, at r²SCAN's structures, which began from a learned potential's search. The other methods are single points. These solution energies haven't been checked against measurements."], "members": [{"member": "TiN (Ti site)", "r²SCAN": -0.37, "PBEsol": -0.22, "RPBE": -0.29, "optB86b-vdW": -0.32}, {"member": "Ti₂AlN (Al site)", "r²SCAN": 1.14, "PBEsol": 1.17, "RPBE": 1.16, "optB86b-vdW": 1.16}, {"member": "Ti₂AlN (Ti site)", "r²SCAN": 0.3, "PBEsol": 0.32, "RPBE": 0.29, "optB86b-vdW": 0.25}, {"member": "Ti₂N (Ti site)", "r²SCAN": 0.45, "PBEsol": 0.5, "RPBE": 0.45, "optB86b-vdW": 0.43}, {"member": "ordered Ti₂CN (Ti site)", "r²SCAN": 0.26, "PBEsol": 0.39, "RPBE": 0.32, "optB86b-vdW": 0.28}, {"member": "hexagonal VN (V site)", "r²SCAN": 1.14, "PBEsol": 1.21, "RPBE": 1.07, "optB86b-vdW": 1.03}, {"member": "ZrN (Zr site)", "r²SCAN": -0.72, "PBEsol": -0.5, "RPBE": -0.54, "optB86b-vdW": -0.58}, {"member": "Nb₂N (Nb site)", "r²SCAN": -0.74, "PBEsol": -0.64, "RPBE": -0.59, "optB86b-vdW": -0.7}, {"member": "Nb₄N₃ (Nb site)", "r²SCAN": -1.72, "PBEsol": -1.52, "RPBE": -1.51, "optB86b-vdW": -1.61}, {"member": "hexagonal NbN (Nb site)", "r²SCAN": -0.08, "PBEsol": -0.19, "RPBE": -0.1, "optB86b-vdW": -0.24}, {"member": "orthorhombic MoN (Mo site)", "note": "Its own record lists a doubt.", "r²SCAN": -2.52, "PBEsol": -2.49, "RPBE": -2.38, "optB86b-vdW": -2.55}, {"member": "tetragonal Mo₂N (Mo site)", "note": "Its own record lists a doubt.", "r²SCAN": -2.56, "PBEsol": -2.28, "RPBE": -2.28, "optB86b-vdW": -2.38}, {"member": "HfN (Hf site)", "r²SCAN": -1.08, "PBEsol": -0.84, "RPBE": -0.93, "optB86b-vdW": -0.95}, {"member": "Ta₂N (Ta site)", "r²SCAN": -0.9, "PBEsol": -0.81, "RPBE": -0.77, "optB86b-vdW": -0.88}, {"member": "Ta₄N₅ (Ta site)", "r²SCAN": -2.1, "PBEsol": -1.58, "RPBE": -1.73, "optB86b-vdW": -1.78}, {"member": "Ta₅N₆ (Ta site)", "note": "Its own record lists a doubt.", "r²SCAN": -2.95, "PBEsol": -2.52, "RPBE": -2.6, "optB86b-vdW": -2.67}, {"member": "ordered Ta₄N₃ (Ta site)", "note": "Its own record lists a doubt.", "r²SCAN": -2.04, "PBEsol": -1.81, "RPBE": -1.84, "optB86b-vdW": -1.92}, {"member": "ε-TaN (Ta site)", "note": "Its own record lists a doubt.", "r²SCAN": -2.0, "PBEsol": -1.86, "RPBE": -1.85, "optB86b-vdW": -1.96}, {"member": "θ-TaN (Ta site)", "r²SCAN": -0.07, "PBEsol": -0.09, "RPBE": -0.12, "optB86b-vdW": -0.18}, {"member": "NbO-type WN (W site)", "r²SCAN": -0.82, "PBEsol": -0.58, "RPBE": -0.65, "optB86b-vdW": -0.74}, {"member": "tetragonal W₂N (W site)", "note": "Its own record lists a doubt.", "r²SCAN": -2.74, "PBEsol": -2.64, "RPBE": -2.56, "optB86b-vdW": -2.68}], "agreement": {"margin": 0.05, "all methods": {"on_each_member's_sign": {"agree": 21, "disagree": 0}, "on_each_pair's_order": {"agree": 197, "disagree": 4, "too_close_to_tell": 9}}, "PBEsol against r²SCAN": {"on_each_member's_sign": {"agree": 21, "disagree": 0}, "on_each_pair's_order": {"agree": 197, "disagree": 4, "too_close_to_tell": 9}, "mean_difference": 0.15, "mean_absolute_difference_as_percent_of_the_mean_size": 12.7, "mean_absolute_difference_in_changes_between_members_as_percent_of_their_mean_size": 11.0}, "RPBE against r²SCAN": {"on_each_member's_sign": {"agree": 21, "disagree": 0}, "on_each_pair's_order": {"agree": 201, "disagree": 2, "too_close_to_tell": 7}, "mean_difference": 0.127, "mean_absolute_difference_as_percent_of_the_mean_size": 11.1, "mean_absolute_difference_in_changes_between_members_as_percent_of_their_mean_size": 9.4}, "optB86b-vdW against r²SCAN": {"on_each_member's_sign": {"agree": 21, "disagree": 0}, "on_each_pair's_order": {"agree": 200, "disagree": 2, "too_close_to_tell": 8}, "mean_difference": 0.0538, "mean_absolute_difference_as_percent_of_the_mean_size": 7.8, "mean_absolute_difference_in_changes_between_members_as_percent_of_their_mean_size": 9.1}}}, {"quantity": "the migration barrier of the guest and a vacancy as a pair, along the easiest direction, in eV"}, {"quantity": "the activation energy at a fixed concentration of vacancies, in eV"}, {"quantity": "the binding energy of the lowest pair of the guest and a vacancy, positive where they attract, in eV"}]}